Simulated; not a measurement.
{"formula": "SrAl3(BO3)4", "space_group": "R32", "property": "magnetic ground state among collinear orders", "method": {"name": "r²SCAN", "program": "dft", "known_error": "On insulators without a U in our tests, it told rightly whether a magnet has a net moment or is an antiferromagnet in 124 of 135, missed measured ordered moments by 0.4 μB on average, and gave an order to 9 of 22 that really have none. Its competing phases and elements may have used any of our builds. Put on one zero, their energies agreed within 0.13 meV per atom in nine of ten, but about one magnetic run in fifty ended in another state."}, "notes": ["The moments are spins alone, and a site's is that within a sphere whose radius is about 0.4 of its atom's shortest bond.", "A label such as O2 counts that element's sites, in the structure's order.", "By the formula's charges, its anions' p bands have holes, which r²SCAN tends to spread too far. A real crystal would probably trap those, on single anions or between two, and so have a wider gap."], "caution": "Some of these results are doubtful; see the notes after them.", "values": {"magnetic_order": "ferromagnetic", "kind_of_order_is_decided_in_this_method": false, "net_moment_μB_per_formula_unit": 1.0, "magnetisation_T": 0.062, "site_moments_μB": {"O2": 0.08, "O3": 0.07}, "list_of_orders": [{"order": "parallel spins", "energy_meV_per_magnetic_atom": 0}, {"order": "no moments", "energy_meV_per_magnetic_atom": 8.6}]}, "structure": {"cell": {"a": 9.328, "c": 7.45}, "sites": [["Sr", "3a", 0, 0, 0], ["Al", "9d", 0.5585, 0, 0], ["B", "3b", 0, 0, 0.5], ["B", "9e", 0.4394, 0, 0.5], ["O", "9e", 0.589, 0, 0.5], ["O", "9e", 0.8519, 0, 0.5], ["O", "18f", 0.0361, 0.2256, 0.1982]], "relaxed_in": "r²SCAN", "starting_structure": "a calculated one from the Alexandria database"}, "ground_state": {"method": "r²SCAN", "program": "dft", "energy_above_hull_meV_per_atom": 64}, "notes_on_the_results": {"notes": ["By their coarse meshes of k-points, the list's energies can be several meV off.", "The magnetic order is undecided, since a rougher run with opposed spins, which are slight within the atomic spheres, ended near or below parallel spins and wasn't followed up. The values are for the lowest of the other states.", "No state is clearly lower than this one, of those found from ten collinear starts. The list's distances and energies, per magnetic atom, are from rougher runs with fewer k-points, on the structure relaxed from parallel spins. With the two compared states relaxed and with the full k-points, the best other state lies 8.7 meV per magnetic atom higher. One rougher run, whose opposed spins are slight within the atomic spheres, ended 0.8 meV per magnetic atom above parallel spins, and isn't counted among the other states. So parallel spins may lead by less or not at all. The atoms that count as magnetic here are 3/4 of the O."]}}